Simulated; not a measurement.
{"material": "amorphous Al₂Mg₂O₅ on monolayer MoTe₂", "family": "amorphous insulators on monolayer channels", "design": {"channel": "MoTe2", "host": "Al", "guest": "Mg", "share": 0.5, "nitrogen": 0}, "what": "one periodic stack of amorphous Al₂Mg₂O₅ and monolayer MoTe₂, with two interfaces", "formula": "Al38Mg38Mo12H8O99Te24", "method": "A stack is periodic, with one perfect trigonal prismatic sheet of 12 formula units between the two faces of a film of the insulator. The film was melted and quenched alone by the learned potential PET-MAD, with every mass set to 25 u, and four hydrogens on each face, which extra anions balance (two H₂O in an oxide). Restraints kept it within 21 Å, the anions apart, and each hydrogen on an anion near its face. That potential, with D3's dispersion, laid the sheet on the film and set the stack's height. Then r²SCAN+rVV10 relaxed its atoms for up to about eight steps at Γ, and r²SCAN at one other k-point lined up the sheet and the film's middle by the potentials at their atoms. The insulator's edges are medians over 6 cells of the glass alone, which PET-MAD quenched and r²SCAN relaxed. They are from PBE0 with 1/ε∞ of exact exchange, in one snapshot of PET-MAD's zero-point and 300 K vibrations. The sheet is cut from the 2H crystal, as r²SCAN+rVV10 relaxes that. Its edges are the free sheet's in HSE06, each moved as spin–orbit coupling moves r²SCAN's. The code is our DFT code, but for the crystal, the spin–orbit shifts and the glass's ε∞, which are VASP's.", "check_against_measurements": {"summary": "This method failed its check, against 20 barriers for holes by photoemission on MoS₂ and WS₂ of one or more layers. A change of insulator was 1.31 eV off (root mean square), where 0.5 was allowed and predicting no change gives 1.28. The values were 1.0 eV off, and the worst, one each of TiO₂ and ZnO, 2.5 eV. Three changes of channel on silica were 0.95 eV off, against 0.57. Six conduction edges by internal photoemission were from 0.4 eV too low to 1.4 eV too high. These figures are from before hydrogen was tethered to the anions in the melt. The channel's gap, which the barrier for electrons subtracts, is unchecked, as are the density, the permittivity and the bonds.", "properties": {}}, "caveats": ["The barriers rest on the dipoles of the film's faces, which the potential and the assumed amount of hydrogen set, and the standard errors leave that out. The potential feels no long-range field, and nothing keeps a film unpolarised. So a stack's barriers are for the film's middle, between faces whose own can differ by 2 eV. An insulator that is grown on a sheet may meet it quite differently, and its screening of the sheet's gap isn't included.", "A stack has a gap if r²SCAN gives it over 0.3 eV at its one k-point. The others are averaged in, and the mean is unsound if they are the majority.", "By our own rule, a cell is partly crystallised if its cations' strongest Bragg peak is over half a perfect crystal's. Glassy ones have 0.15 to 0.4 of it, and some lie between.", "The hybrid's gaps of these glasses can miss those of real films by about 2 eV either way. Silica's is 9.9 eV against a measured 8.9 (Afanas'ev and Stesmans, 2000).", "The quick quench leaves defects in some films, such as molecules of water, or silicon with under four anions."], "this_stack": {"electron_barrier_ev": 1.676, "hole_barrier_ev": 3.549, "r2scan_gap_at_one_k_point_ev": 1.492}, "mean_of_all_stacks": {"electron_barrier_ev": 2.152, "hole_barrier_ev": 3.067, "percent_with_a_gap": 100.0}, "partly_crystallised": false, "strongest_bragg_peak_of_the_cations": 0.15, "closest_pair_across_without_hydrogen": {"atoms": "Te–O", "angstrom": 2.93}, "hydrogens_on_no_anion": 0, "oxygens_with_two_or_more_hydrogens": 0, "quench_ps": 14.7, "structure_from_learned_potential": {"lattice_angstrom": [[12.271, 0.0, 0.0], [-6.135, 10.627, 0.0], [0.0, 0.0, 26.495]], "sites_fractional": [["Mo", 0.1629, 0.6976, 0.0657], ["Te", 0.8278, 0.364, 0.9971], ["Te", 0.8284, 0.3648, 0.133], ["Mo", 0.3314, 0.0308, 0.0669], ["Te", 0.9959, 0.6979, 0.9979], ["Te", 0.9948, 0.6964, 0.1329], ["Mo", 0.1622, 0.1981, 0.066], ["Te", 0.8312, 0.8648, 0.997], ["Te", 0.8298, 0.8654, 0.1331], ["Mo", 0.3293, 0.5319, 0.0662], ["Te", 0.9953, 0.1998, 0.9986], ["Te", 0.9934, 0.1998, 0.1316], ["Mo", 0.496, 0.8635, 0.0659], ["Te", 0.1636, 0.5317, 0.9972], ["Te", 0.1619, 0.5306, 0.1337], ["Mo", 0.4952, 0.3643, 0.0653], ["Te", 0.1654, 0.0309, 0.9996], ["Te", 0.1635, 0.0308, 0.1335], ["Mo", 0.6639, 0.6984, 0.0652], ["Te", 0.3278, 0.3654, 0.9986], ["Te", 0.3296, 0.3646, 0.1335], ["Mo", 0.8287, 0.0307, 0.0647], ["Te", 0.4963, 0.697, 0.9979], ["Te", 0.4977, 0.6977, 0.1336], ["Mo", 0.6625, 0.1977, 0.0652], ["Te", 0.3297, 0.8648, 0.9984], ["Te", 0.3292, 0.8625, 0.1339], ["Mo", 0.8278, 0.5305, 0.0651], ["Te", 0.4948, 0.1965, 0.9979], ["Te", 0.4976, 0.1993, 0.1335], ["Mo", 0.9963, 0.8647, 0.066], ["Te", 0.6615, 0.5306, 0.9971], ["Te", 0.6621, 0.531, 0.1328], ["Mo", 0.9953, 0.3671, 0.0651], ["Te", 0.6615, 0.0297, 0.9972], ["Te", 0.6629, 0.0314, 0.1328], ["Al", 0.0906, 0.393, 0.4215], ["Mg", 0.3674, 0.7858, 0.5733], ["O", 0.4163, 0.5429, 0.6975], ["O", 0.3806, 0.2669, 0.405], ["Al", 0.4028, 0.9993, 0.7384], ["Al", 0.9504, 0.0761, 0.2788], ["Mg", 0.6882, 0.4954, 0.7501], ["Al", 0.1693, 0.8518, 0.3387], ["O", 0.0815, 0.4555, 0.4812], ["Mg", 0.4984, 0.6603, 0.5458], ["O", 0.9081, 0.5461, 0.4258], ["O", 0.1133, 0.1113, 0.8135], ["Al", 0.7452, 0.8602, 0.813], ["O", 0.7517, 0.7219, 0.8285], ["Al", 0.9942, 0.9521, 0.4561], ["O", 0.1343, 0.5101, 0.3771], ["O", 0.7594, 0.039, 0.3566], ["Al", 0.9379, 0.6926, 0.4048], ["O", 0.5092, 0.5041, 0.579], ["O", 0.912, 0.4706, 0.6322], ["Mg", 0.3474, 0.3885, 0.5507], ["Mg", 0.3576, 0.5237, 0.4341], ["Al", 0.5179, 0.7827, 0.3886], ["O", 0.2271, 0.6167, 0.6856], ["Mg", 0.1952, 0.1112, 0.5389], ["O", 0.4949, 0.8201, 0.5207], ["Al", 0.0691, 0.2918, 0.5901], ["O", 0.8776, 0.3792, 0.7412], ["O", 0.201, 0.3485, 0.2446], ["O", 0.5769, 0.4262, 0.3336], ["Al", 0.4582, 0.2302, 0.7972], ["Al", 0.2511, 0.2421, 0.4465], ["O", 0.1371, 0.4584, 0.5848], ["O", 0.4443, 0.7096, 0.614], ["O", 0.7425, 0.9174, 0.5776], ["O", 0.6592, 0.7041, 0.6626], ["O", 0.0046, 0.7692, 0.3463], ["Al", 0.7883, 0.8163, 0.5491], ["O", 0.5011, 0.7914, 0.7118], ["O", 0.5356, 0.9459, 0.8468], ["O", 0.8516, 0.9808, 0.8489], ["O", 0.7968, 0.6905, 0.3925], ["O", 0.5863, 0.3111, 0.7543], ["Al", 0.3852, 0.6584, 0.6755], ["O", 0.9982, 0.2419, 0.7807], ["O", 0.2708, 0.0872, 0.6039], ["Mg", 0.6485, 0.9622, 0.7264], ["Mg", 0.5213, 0.1025, 0.4294], ["Mg", 0.5203, 0.5057, 0.6506], ["Al", 0.2022, 0.5295, 0.5271], ["O", 0.1914, 0.2555, 0.5858], ["Mg", 0.9282, 0.9218, 0.7167], ["O", 0.2325, 0.9703, 0.3844], ["O", 0.5155, 0.9312, 0.3806], ["O", 0.0728, 0.1114, 0.9146], ["O", 0.8118, 0.7032, 0.5841], ["O", 0.8079, 0.3441, 0.5015], ["O", 0.2198, 0.3311, 0.7436], ["Mg", 0.2313, 0.1903, 0.6492], ["O", 0.3411, 0.526, 0.5115], ["O", 0.1801, 0.8656, 0.6724], ["O", 0.0123, 0.8752, 0.8679], ["Al", 0.0513, 0.7852, 0.7112], ["O", 0.123, 0.1004, 0.4642], ["O", 0.9401, 0.2657, 0.4127], ["Mg", 0.3643, 0.7944, 0.4728], ["O", 0.7531, 0.2052, 0.8116], ["O", 0.2737, 0.6359, 0.7951], ["Al", 0.7512, 0.406, 0.6409], ["O", 0.2202, 0.3765, 0.85], ["Al", 0.6222, 0.0763, 0.3362], ["Mg", 0.6556, 0.6102, 0.3427], ["Mg", 0.593, 0.7031, 0.7311], ["Mg", 0.1737, 0.5033, 0.8385], ["O", 0.2358, 0.6852, 0.5237], ["O", 0.0098, 0.2148, 0.317], ["Al", 0.2225, 0.6884, 0.7433], ["O", 0.3438, 0.2707, 0.5018], ["Mg", 0.3761, 0.0291, 0.5291], ["Mg", 0.4371, 0.7936, 0.7979], ["O", 0.9799, 0.9633, 0.305], ["Al", 0.7822, 0.6756, 0.6485], ["O", 0.7564, 0.2349, 0.3312], ["Mg", 0.0526, 0.2267, 0.7112], ["O", 0.6476, 0.3008, 0.4213], ["Al", 0.2296, 0.6666, 0.3829], ["O", 0.0277, 0.8255, 0.4461], ["Mg", 0.6654, 0.6526, 0.4456], ["O", 0.5643, 0.0551, 0.7575], ["Mg", 0.0616, 0.6065, 0.4738], ["O", 0.5738, 0.756, 0.809], ["O", 0.7589, 0.051, 0.4665], ["O", 0.347, 0.0986, 0.7606], ["O", 0.2111, 0.9303, 0.2785], ["O", 0.9398, 0.2054, 0.5519], ["O", 0.6565, 0.2544, 0.6653], ["O", 0.5091, 0.1302, 0.3519], ["Al", 0.5873, 0.6197, 0.8266], ["Mg", 0.1678, 0.0478, 0.7591], ["O", 0.4278, 0.0561, 0.6759], ["O", 0.7015, 0.3909, 0.5764], ["O", 0.2449, 0.181, 0.3093], ["Mg", 0.6609, 0.8721, 0.2915], ["Al", 0.2101, 0.9011, 0.447], ["O", 0.7986, 0.0119, 0.2527], ["O", 0.4037, 0.3272, 0.683], ["Al", 0.7683, 0.4286, 0.4542], ["O", 0.3384, 0.2503, 0.8994], ["Al", 0.005, 0.0199, 0.8615], ["Al", 0.768, 0.9676, 0.4151], ["O", 0.0649, 0.6577, 0.7404], ["Mg", 0.672, 0.5444, 0.5472], ["Mg", 0.8998, 0.4757, 0.5593], ["Mg", 0.8136, 0.1078, 0.6048], ["Al", 0.9076, 0.3068, 0.7959], ["Al", 0.296, 0.9754, 0.6339], ["O", 0.0605, 0.1162, 0.2289], ["Mg", 0.1407, 0.0391, 0.2676], ["Mg", 0.6553, 0.9691, 0.5245], ["Mg", 0.9175, 0.7479, 0.8152], ["O", 0.391, 0.9471, 0.591], ["Mg", 0.6243, 0.8373, 0.6355], ["Al", 0.8788, 0.2071, 0.353], ["O", 0.7651, 0.896, 0.7464], ["Mg", 0.4945, 0.2384, 0.6896], ["O", 0.6701, 0.4868, 0.4782], ["O", 0.3266, 0.8466, 0.7573], ["Al", 0.3864, 0.41, 0.7385], ["O", 0.3166, 0.419, 0.3417], ["Mg", 0.7001, 0.2447, 0.738], ["Mg", 0.5106, 0.3188, 0.4663], ["Al", 0.5955, 0.1027, 0.825], ["O", 0.8992, 0.9431, 0.4047], ["Mg", 0.3452, 0.1322, 0.3519], ["O", 0.9308, 0.9006, 0.517], ["Al", 0.3651, 0.3775, 0.8612], ["O", 0.6613, 0.7003, 0.5147], ["Mg", 0.5711, 0.0757, 0.6313], ["Al", 0.1448, 0.2636, 0.8019], ["Al", 0.2011, 0.2983, 0.3068], ["O", 0.5263, 0.1858, 0.5054], ["O", 0.2083, 0.3541, 0.4333], ["O", 0.5099, 0.1712, 0.8447], ["O", 0.0043, 0.2765, 0.6513], ["O", 0.4894, 0.5252, 0.8725], ["O", 0.5145, 0.5456, 0.4038], ["O", 0.9725, 0.6301, 0.5271], ["Mg", 0.644, 0.3117, 0.3485], ["O", 0.6488, 0.8089, 0.4202], ["Al", 0.441, 0.406, 0.3649], ["O", 0.1924, 0.9468, 0.513], ["O", 0.7055, 0.5116, 0.6699], ["O", 0.6737, 0.1249, 0.567], ["O", 0.4914, 0.7509, 0.3235], ["O", 0.3679, 0.6876, 0.4164], ["O", 0.1776, 0.7409, 0.4265], ["O", 0.0031, 0.4611, 0.8222], ["O", 0.6826, 0.0154, 0.658], ["O", 0.5612, 0.5434, 0.7655], ["Mg", 0.8817, 0.2279, 0.4856], ["O", 0.0334, 0.8702, 0.7621], ["O", 0.2674, 0.7779, 0.3313], ["Mg", 0.0169, 0.7996, 0.529], ["O", 0.0846, 0.0853, 0.6984], ["O", 0.8444, 0.577, 0.7877], ["O", 0.7388, 0.7755, 0.3132], ["Al", 0.9466, 0.5249, 0.7736], ["O", 0.9149, 0.769, 0.6824], ["O", 0.3757, 0.9573, 0.462], ["Mg", 0.0643, 0.4713, 0.6523], ["Al", 0.434, 0.8576, 0.32], ["Al", 0.8827, 0.8395, 0.347], ["O", 0.3894, 0.3268, 0.8], ["Al", 0.6677, 0.253, 0.5391], ["O", 0.5545, 0.9729, 0.2834], ["H", 0.7751, 0.0595, 0.231], ["H", 0.2062, 0.4293, 0.2395], ["H", 0.2442, 0.8997, 0.2528], ["H", 0.112, 0.2083, 0.2234], ["H", 0.5517, 0.9291, 0.8806], ["H", 0.0111, 0.853, 0.9028], ["H", 0.389, 0.211, 0.8945], ["H", 0.1638, 0.16, 0.9109]]}, "structure_after_r2scan": {"lattice_angstrom": [[12.271, 0.0, 0.0], [-6.135, 10.627, 0.0], [0.0, 0.0, 26.495]], "sites_fractional": [["Mo", 0.2081, 0.7542, 0.0666], ["Te", 0.8723, 0.4198, 0.9973], ["Te", 0.8728, 0.4198, 0.1347], ["Mo", 0.3781, 0.0849, 0.0677], ["Te", 0.0399, 0.7525, 0.9991], ["Te", 0.0393, 0.7514, 0.1344], ["Mo", 0.2071, 0.2539, 0.0666], ["Te", 0.8733, 0.9174, 0.9977], ["Te", 0.8717, 0.9182, 0.134], ["Mo", 0.3744, 0.5863, 0.0668], ["Te", 0.0406, 0.2555, 0.9982], ["Te", 0.0371, 0.2544, 0.1318], ["Mo", 0.5383, 0.9171, 0.0668], ["Te", 0.2078, 0.5871, 0.9985], ["Te", 0.2064, 0.586, 0.1341], ["Mo", 0.5383, 0.4181, 0.066], ["Te", 0.2093, 0.0837, 0.0014], ["Te", 0.2091, 0.0854, 0.1339], ["Mo", 0.7065, 0.7525, 0.0661], ["Te", 0.372, 0.42, 0.9987], ["Te", 0.3737, 0.4192, 0.1346], ["Mo", 0.8737, 0.0844, 0.065], ["Te", 0.5399, 0.7523, 0.9982], ["Te", 0.5409, 0.7522, 0.1349], ["Mo", 0.7077, 0.2548, 0.066], ["Te", 0.3744, 0.9194, 0.9984], ["Te", 0.3739, 0.9175, 0.1357], ["Mo", 0.8725, 0.5845, 0.0663], ["Te", 0.5398, 0.2519, 0.9982], ["Te", 0.5425, 0.2544, 0.1348], ["Mo", 0.038, 0.9175, 0.067], ["Te", 0.7057, 0.5851, 0.9981], ["Te", 0.7056, 0.5852, 0.1338], ["Mo", 0.038, 0.4219, 0.0658], ["Te", 0.7052, 0.085, 0.9984], ["Te", 0.7077, 0.0865, 0.1328], ["Al", 0.0846, 0.3824, 0.4231], ["Mg", 0.3561, 0.7728, 0.574], ["O", 0.4082, 0.5326, 0.698], ["O", 0.3743, 0.2548, 0.404], ["Al", 0.3933, 0.9894, 0.739], ["Al", 0.9393, 0.0622, 0.2775], ["Mg", 0.6803, 0.4869, 0.7505], ["Al", 0.1575, 0.8409, 0.3371], ["O", 0.0705, 0.4453, 0.4806], ["Mg", 0.486, 0.6443, 0.5455], ["O", 0.8992, 0.5339, 0.4247], ["O", 0.1085, 0.1034, 0.8166], ["Al", 0.7387, 0.8532, 0.8122], ["O", 0.7455, 0.715, 0.8261], ["Al", 0.9872, 0.9423, 0.4556], ["O", 0.1518, 0.5017, 0.3772], ["O", 0.7541, 0.03, 0.3566], ["Al", 0.9266, 0.6806, 0.4044], ["O", 0.5051, 0.4911, 0.5793], ["O", 0.8992, 0.4612, 0.6346], ["Mg", 0.3408, 0.3767, 0.5518], ["Mg", 0.3256, 0.5068, 0.393], ["Al", 0.5122, 0.7782, 0.3889], ["O", 0.2173, 0.6049, 0.6869], ["Mg", 0.186, 0.101, 0.5388], ["O", 0.4833, 0.8076, 0.5211], ["Al", 0.0563, 0.2834, 0.5913], ["O", 0.872, 0.3686, 0.7428], ["O", 0.1941, 0.337, 0.243], ["O", 0.5756, 0.4127, 0.3308], ["Al", 0.4504, 0.2216, 0.7985], ["Al", 0.2459, 0.2353, 0.4464], ["O", 0.0998, 0.4457, 0.5835], ["O", 0.4343, 0.6983, 0.6148], ["O", 0.7305, 0.9043, 0.5769], ["O", 0.6519, 0.696, 0.663], ["O", 0.9937, 0.7566, 0.3457], ["Al", 0.7772, 0.8044, 0.5479], ["O", 0.491, 0.7809, 0.7118], ["O", 0.5275, 0.9359, 0.848], ["O", 0.8446, 0.9722, 0.8487], ["O", 0.7862, 0.679, 0.3916], ["O", 0.5786, 0.3027, 0.7556], ["Al", 0.3753, 0.647, 0.6762], ["O", 0.9917, 0.2334, 0.7836], ["O", 0.2579, 0.0758, 0.6047], ["Mg", 0.637, 0.9511, 0.7266], ["Mg", 0.5135, 0.0865, 0.4278], ["Mg", 0.5129, 0.4951, 0.6508], ["Al", 0.1881, 0.5175, 0.5286], ["O", 0.1808, 0.249, 0.5871], ["Mg", 0.92, 0.911, 0.7174], ["O", 0.2227, 0.9575, 0.3836], ["O", 0.5113, 0.9258, 0.3796], ["O", 0.0592, 0.1015, 0.9176], ["O", 0.805, 0.696, 0.584], ["O", 0.7993, 0.331, 0.5015], ["O", 0.2122, 0.322, 0.7457], ["Mg", 0.2207, 0.181, 0.65], ["O", 0.3226, 0.5097, 0.5221], ["O", 0.1709, 0.8535, 0.673], ["O", 0.0034, 0.8662, 0.8693], ["Al", 0.0424, 0.7741, 0.7121], ["O", 0.1153, 0.0924, 0.4633], ["O", 0.9345, 0.2578, 0.4116], ["Mg", 0.3525, 0.7781, 0.4737], ["O", 0.7441, 0.1951, 0.8129], ["O", 0.2658, 0.6262, 0.796], ["Al", 0.7383, 0.395, 0.6403], ["O", 0.2136, 0.369, 0.852], ["Al", 0.6175, 0.0665, 0.3342], ["Mg", 0.649, 0.5979, 0.3403], ["Mg", 0.5835, 0.6933, 0.7311], ["Mg", 0.1656, 0.4941, 0.8396], ["O", 0.2213, 0.674, 0.524], ["O", 0.0041, 0.2018, 0.316], ["Al", 0.2149, 0.6791, 0.7443], ["O", 0.3356, 0.2578, 0.5019], ["Mg", 0.3664, 0.0155, 0.5283], ["Mg", 0.4276, 0.7842, 0.8001], ["O", 0.9701, 0.9499, 0.303], ["Al", 0.7737, 0.6661, 0.6484], ["O", 0.7522, 0.2243, 0.3289], ["Mg", 0.0446, 0.2174, 0.7137], ["O", 0.6411, 0.2868, 0.4207], ["Al", 0.2217, 0.6614, 0.3833], ["O", 0.0175, 0.8134, 0.4456], ["Mg", 0.6483, 0.6381, 0.4437], ["O", 0.555, 0.0463, 0.7582], ["Mg", 0.0502, 0.5964, 0.4751], ["O", 0.5672, 0.7492, 0.8085], ["O", 0.75, 0.0401, 0.466], ["O", 0.3396, 0.0911, 0.7606], ["O", 0.1987, 0.9151, 0.2764], ["O", 0.9283, 0.1924, 0.5528], ["O", 0.6463, 0.2442, 0.6662], ["O", 0.5028, 0.1195, 0.3497], ["Al", 0.5811, 0.6133, 0.8265], ["Mg", 0.1591, 0.0386, 0.761], ["O", 0.4175, 0.0446, 0.6762], ["O", 0.6902, 0.3765, 0.576], ["O", 0.2356, 0.1632, 0.3072], ["Mg", 0.6484, 0.8565, 0.2891], ["Al", 0.1992, 0.8889, 0.4466], ["O", 0.7869, 0.001, 0.2528], ["O", 0.3944, 0.3163, 0.6842], ["Al", 0.7602, 0.4163, 0.4542], ["O", 0.3343, 0.2515, 0.9039], ["Al", 0.9965, 0.0108, 0.8636], ["Al", 0.7627, 0.958, 0.4147], ["O", 0.0571, 0.6477, 0.742], ["Mg", 0.6665, 0.5327, 0.5464], ["Mg", 0.9058, 0.4605, 0.5613], ["Mg", 0.8001, 0.0914, 0.6036], ["Al", 0.8994, 0.2969, 0.7985], ["Al", 0.2853, 0.9644, 0.6342], ["O", 0.0483, 0.1035, 0.2272], ["Mg", 0.1302, 0.0247, 0.264], ["Mg", 0.6439, 0.956, 0.5238], ["Mg", 0.9108, 0.7377, 0.8165], ["O", 0.3791, 0.9355, 0.5909], ["Mg", 0.6133, 0.8255, 0.6357], ["Al", 0.8736, 0.1965, 0.3519], ["O", 0.7575, 0.889, 0.7458], ["Mg", 0.4843, 0.2271, 0.6915], ["O", 0.659, 0.4731, 0.4766], ["O", 0.3177, 0.8375, 0.7588], ["Al", 0.3782, 0.4004, 0.7394], ["O", 0.3154, 0.4013, 0.336], ["Mg", 0.6929, 0.2367, 0.7391], ["Mg", 0.5018, 0.3041, 0.4663], ["Al", 0.5866, 0.0926, 0.8261], ["O", 0.8929, 0.9329, 0.4035], ["Mg", 0.337, 0.118, 0.3507], ["O", 0.9203, 0.8899, 0.516], ["Al", 0.3603, 0.3731, 0.8629], ["O", 0.6512, 0.6874, 0.5136], ["Mg", 0.562, 0.0663, 0.6317], ["Al", 0.1389, 0.2552, 0.8043], ["Al", 0.1904, 0.2787, 0.3038], ["O", 0.5178, 0.1713, 0.5046], ["O", 0.2056, 0.3471, 0.4299], ["O", 0.4996, 0.1597, 0.8455], ["O", 0.9985, 0.269, 0.6537], ["O", 0.4841, 0.5216, 0.8729], ["O", 0.505, 0.5365, 0.3956], ["O", 0.9542, 0.6127, 0.5273], ["Mg", 0.6415, 0.2999, 0.3476], ["O", 0.6423, 0.8002, 0.4194], ["Al", 0.4406, 0.3895, 0.3621], ["O", 0.1818, 0.9354, 0.5123], ["O", 0.6943, 0.5017, 0.6695], ["O", 0.6627, 0.112, 0.5669], ["O", 0.4793, 0.7395, 0.3241], ["O", 0.3615, 0.6825, 0.4146], ["O", 0.1641, 0.7268, 0.4266], ["O", 0.9939, 0.452, 0.8245], ["O", 0.6723, 0.0042, 0.658], ["O", 0.5525, 0.534, 0.7659], ["Mg", 0.8726, 0.216, 0.4855], ["O", 0.0256, 0.8602, 0.7629], ["O", 0.2585, 0.769, 0.3313], ["Mg", 0.0033, 0.7851, 0.5301], ["O", 0.0759, 0.0759, 0.7001], ["O", 0.836, 0.5666, 0.7882], ["O", 0.7295, 0.7644, 0.3117], ["Al", 0.9386, 0.5146, 0.7752], ["O", 0.9054, 0.7568, 0.6835], ["O", 0.3647, 0.9424, 0.4609], ["Mg", 0.0484, 0.4588, 0.6559], ["Al", 0.4253, 0.8491, 0.3195], ["Al", 0.8732, 0.8283, 0.346], ["O", 0.3821, 0.3186, 0.802], ["Al", 0.6589, 0.2411, 0.5388], ["O", 0.5469, 0.9604, 0.2824], ["H", 0.7634, 0.0489, 0.231], ["H", 0.2368, 0.4263, 0.2381], ["H", 0.2268, 0.8803, 0.2503], ["H", 0.0988, 0.1938, 0.2194], ["H", 0.551, 0.919, 0.8805], ["H", 0.0243, 0.8512, 0.9026], ["H", 0.3806, 0.2076, 0.8993], ["H", 0.1493, 0.1561, 0.913]]}, "definitions": "The barrier for holes is the channel's valence edge less the insulator's, and that for electrons is the insulator's conduction edge less the channel's. By our own rule, the glass's valence edge passes over one filled level for every 20 anions, which in oxides usually puts it 0.2 to 0.7 eV under the highest, and with nitrogen can put it further. Its conduction edge passes over up to as many empty levels that are spread over fewer than ten atoms.", "run_times": ["r²SCAN and HSE06 on the channel in our DFT code, 2 runs (3 to 12 atoms): 17 to 235 s each on 16 vCPUs (AMD EPYC, Intel Xeon).", "melt, quench and vibrations of the glass with PET-MAD, 6 runs (126 atoms): 1,269 to 2,663 s each on 4 vCPUs (AMD EPYC, Intel Xeon).", "r²SCAN relaxation of the glass in our DFT code, 6 runs (126 atoms): 90 to 244 s each on 16 vCPUs (AMD EPYC, Intel Xeon).", "levels of the glass in our DFT code, once with HSE06 and twice with dielectric-dependent PBE0, 6 runs (126 atoms): 185 to 324 s each on 16 vCPUs (AMD EPYC).", "melt and quench of the film with PET-MAD, 16 runs (183 atoms): 3,259 to 4,164 s each on 4 vCPUs (AMD EPYC).", "relaxation of the sheet on the film with PET-MAD and D3, 16 runs (219 atoms): 639 to 955 s each on 4 vCPUs (AMD EPYC).", "r²SCAN+rVV10 relaxation of the stack in our DFT code, 16 runs (219 atoms): 109 to 239 s each on 16 vCPUs (AMD EPYC, Intel Xeon)."]}